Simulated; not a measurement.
{"property": "XPS core-level shifts at a defect", "host": "monoclinic HfO₂", "formula": "HfO2", "space_group": "P2_1/c", "defect": "Zr on a site of Hf next to an interstitial N", "symbol": "Zr_Hf–N_i(+3)", "charge": 3, "series": ["Core-level shifts of Zr in monoclinic HfO₂", "Core-level shifts of N in monoclinic HfO₂", "Core-level shifts of the host's atoms around a guest on a site of Hf next to an interstitial N in monoclinic HfO₂"], "method": "Every value is calculated by DFT, and not measured, in the plane-wave PAW program VASP 6.6.1. The cell has 144 sites, on a lattice from r²SCAN in our DFT code, with one mean-value k-point, a cutoff of 410 eV and the PAW files Hf_sv_GW, N, O and Zr_sv. The start is the lowest state of this charge in an earlier search of many sites, shapes and spins, in r²SCAN and HSE06. Its relaxation is in the meta-GGA r²SCAN, as a closed shell. That state's bonds, charges and core levels are used to choose at most three atoms, within 5.5 Å of the defect. On that structure, r²SCAN, the screened hybrid HSE06 and the GGA PBEsol give each one's binding energy as the difference of two total energies (ΔSCF), without and with a whole core hole. Its electron leaves the cell, the valence electrons relax, and the atoms and the other core electrons are held. The hole has no spin, and there is no spin–orbit coupling. Such an energy holds a constant of the PAW file, so only its shift is given, from a reference in the same supercell. Our own code aligns each cell with the perfect one by its far atoms' core levels, and takes out the potential of a charged defect's images, as Kumagai and Oba's point charges (Phys. Rev. B 89, 195205) in the crystal's calculated static permittivity. Bader charges are from critic2, with the smooth valence density summed in the whole density's basins, so they can differ from all-electron ones. The warm-ups start from neutral atoms' density, which in a charged cell draws a harmless warning from VASP's mixer (BRMIX).", "definitions": "A positive shift is to a higher binding energy. It's that between two peaks of one sample, with one Fermi level, in the limit of few defects. A defect that moves the Fermi level also moves all the peaks together, which isn't counted. A charged defect's own potential is counted, with no screening by free carriers or by a nearby defect of the other sign. The initial-state part is from the Kohn–Sham core level in the ground state, and the screening part is the rest, which is negative where the electrons screen the hole better than at the reference. The final state is the one that an SCF with a closed shell reached, and there are no satellites, widths or intensities. Few atoms lie beside a dilute defect, so a shift doesn't show that its peak could be seen. A small v is a vacancy.", "lab_check": "This method missed its lab check, whose mark was a mean miss of 25%. On 36 shifts of a host's atom with one or two known bonds changed, r²SCAN's mean miss was 0.63 eV, or 56% of the measured shifts' mean size (59% in HSE06 and 52% in PBEsol). Of the 34 that were measured at 0.3 eV or more, it gave 33 the right sign and 1 almost no shift, but it gave the smaller shift of Si–H in silicon the wrong sign. All are lines of O, C, Si, Ge or As, so no metal's line was checked, and none was measured at a lone defect in a bulk crystal. They are of the same bond at a surface, at an interface or in a film, where its strain, screening and charge differ. Our shift was too large in 13 of the 14 where our defect was charged (mostly O–H), and too small in 15 of the 22 where it was neutral. On 6 shifts between two forms of a guest, mostly in heavily doped or implanted samples, r²SCAN's mean miss was 2.55 eV (89%), with every sign right. Most of that miss is from two shifts in SiO₂ between forms of opposite charge, which it made about 2.5 times too large.", "known_error": "In our tests in r²SCAN, a cell about twice as large moved 35 shifts at 16 charged defects by a mean 0.02 eV (1.5% of their mean size) and at most 0.08, and 12 shifts at 6 neutral ones by a mean 0.04 eV (6%) and at most 0.15, at a deep defect in silicon. A cutoff of 600 eV with harder PAW files for the light elements moved 20 shifts by a mean 0.01 eV (0.7%). Like atoms' core levels in the perfect cells differ by up to 0.04 eV, and mostly by under 0.01, so a shift of under 0.1 eV means little. Searching 61 defects again, with three times the random moves, found a lower state at 7 of their 183 stable charges (4%).", "lines": [{"line": "Zr 3d", "atom": "Zr1", "which": "the defect's own Zr", "neighbours_in_r²SCAN": "6 O at 1.99 to 2.31 Å and 1 N at 2.36 Å", "Bader_charge_in_r²SCAN_e": 2.58, "against": "the line of Zr_Hf(0) in the same crystal", "shift_eV": {"r²SCAN": 0.24, "HSE06": 0.24, "PBEsol": 0.22}, "agreement_between_methods": "The three methods agree on the sign. They span 0.02 eV, or 9% of their mean size.", "parts_in_r²SCAN_eV": {"initial_state": 0.25, "screening": -0.01}, "alignment_and_images_included_in_r²SCAN_eV": 0.58, "reference_sites_in_r²SCAN": [{"neighbours": "7 O at 2.05 to 2.26 Å", "Bader_charge_e": 2.66}]}, {"line": "N 1s", "atom": "N2", "which": "the defect's own N", "neighbours_in_r²SCAN": "3 O at 1.40 to 1.44 Å, 1 Zr at 2.36 Å and 2 Hf at 2.82 to 2.85 Å", "Bader_charge_in_r²SCAN_e": 0.41, "against": "the line of N_O(-1) in the same crystal", "shift_eV": {"r²SCAN": 9.64, "HSE06": 9.83, "PBEsol": 9.26}, "agreement_between_methods": "The three methods agree on the sign. They span 0.57 eV, or 6% of their mean size.", "parts_in_r²SCAN_eV": {"initial_state": 8.94, "screening": 0.7}, "alignment_and_images_included_in_r²SCAN_eV": 0.78, "reference_sites_in_r²SCAN": [{"neighbours": "4 Hf at 2.10 to 2.17 Å and 4 O at 2.57 to 2.70 Å", "Bader_charge_e": -1.7}]}, {"line": "O 1s", "atom": "O5", "which": "the O whose bonds the defect changes most, or one of several such, which is on or near a site of its own, 1.4 Å from the nearest part of the defect", "neighbours_in_r²SCAN": "1 N at 1.44 Å and 3 Hf at 2.24 to 2.60 Å", "Bader_charge_in_r²SCAN_e": -0.88, "against": "the line of O on the same kind of site in the perfect crystal", "shift_eV": {"r²SCAN": 2.45, "HSE06": 2.53, "PBEsol": 2.34}, "shift_from_the_mean_line_of_all_its_sites_eV": {"r²SCAN": 2.69, "HSE06": 2.79, "PBEsol": 2.58}, "agreement_between_methods": "The three methods agree on the sign. They span 0.19 eV, or 8% of their mean size.", "parts_in_r²SCAN_eV": {"initial_state": 2.4, "screening": 0.05}, "alignment_and_images_included_in_r²SCAN_eV": 0.59, "reference_sites_in_r²SCAN": [{"is_this_atom's": true, "share": 0.5, "neighbours": "4 Hf at 2.14 to 2.25 Å", "Bader_charge_e": -1.35, "shift_from_the_mean_eV": 0.24}, {"share": 0.5, "neighbours": "3 Hf at 2.04 to 2.14 Å", "Bader_charge_e": -1.29, "shift_from_the_mean_eV": -0.24}]}], "structure_in_r²SCAN": {"shape": "One Zr lies between the sites, with 6 O at 1.99 to 2.31 Å and 1 N at 2.36 Å. One N lies between the sites, with 3 O at 1.40 to 1.44 Å, 1 Zr at 2.36 Å and 2 Hf at 2.82 to 2.85 Å. A 7-fold site of Hf is empty, 1.38 Å from the Zr and 1.01 Å from the N. Those two atoms are 2.36 Å apart.", "largest_force_eV_per_Å": 0.04, "triplet_above_the_closed_shell_at_this_structure_and_k_point_eV": 4.58, "nearest_and_most_shifted_atoms": {"columns": "atom, x, y and z (Å from the defect's middle), Bader charge (e), and initial-state shift (eV; Hf 4f, N 1s, O 1s and Zr 3d) from its own site in the perfect crystal, or for one of the defect's own atoms from its reference", "rows": ["Zr1 0.638 0.156 -1.055 +2.58 +0.25", "N2 -0.493 -0.082 1.000 +0.41 +8.94", "O3 0.360 -0.514 2.022 -0.82 +2.84", "O4 -1.570 -1.026 1.108 -0.88 +2.58", "O5 -1.088 1.177 1.364 -0.88 +2.40", "O6 1.696 1.024 0.385 -1.27 +0.89", "O7 1.032 -1.743 -0.620 -1.27 +0.48", "O8 -0.866 1.475 -1.432 -1.33 +0.75", "O9 1.839 1.670 -2.115 -1.34 +1.13", "O10 1.354 -0.637 -3.036 -1.34 +1.02", "O11 -1.190 -1.113 -1.676 -1.34 +0.39", "Hf12 -2.925 0.368 2.357 +2.64 +0.49", "Hf13 -0.616 -2.323 2.762 +2.65 +0.67", "Hf14 0.276 -2.398 -2.619 +2.64 +0.47", "Hf15 2.405 0.404 2.255 +2.66 +0.75", "O16 1.177 1.870 2.954 -1.28 +0.56", "Hf17 -2.319 -2.629 -0.459 +2.67 +0.84"]}, "references": {"N_O(-1)": "One N lies on a 4-fold site of O, with 4 Hf at 2.10 to 2.17 Å and 4 O at 2.57 to 2.70 Å. The site of O that holds N is of kind 1 of 2, which has 4 Hf at 2.14 to 2.25 Å in the perfect crystal.", "Zr_Hf(0)": "One Zr lies on a 7-fold site of Hf, with 7 O at 2.05 to 2.26 Å."}, "primitive_cell_Å": ["5.1136 0.0000 -0.0068", "0.0000 5.1816 0.0000", "-0.8647 0.0000 5.2237"], "supercell_matrix": [[-1, 2, -1], [1, 2, 1], [2, -1, -1]], "nearest_image_Å": 12.4}, "run_times": ["r²SCAN relaxation in VASP, with core levels and a triplet's single point, 3 runs (144 to 145 atoms): 472 to 692 s each on 16 vCPUs (AMD EPYC, Intel Xeon).", "r²SCAN relaxation of the perfect cell in VASP, with core levels and Bader charges (144 atoms): 341 s on 16 vCPUs (AMD EPYC).", "r²SCAN single point in VASP, and its Bader charges in critic2, 4 runs (144 to 145 atoms): 203 to 274 s each on 16 vCPUs (AMD EPYC, Intel Xeon).", "r²SCAN single points without a core hole and with each, in VASP, from a semilocal warm-up, 4 runs (144 to 145 atoms): 404 to 1,498 s each on 16 vCPUs (AMD EPYC, Intel Xeon).", "HSE06 single point without a core hole, in VASP, from a semilocal warm-up, 4 runs (144 to 145 atoms): 1,096 to 2,156 s each on 16 vCPUs (AMD EPYC, Intel Xeon).", "HSE06 single point with a core hole, in VASP, from a semilocal warm-up, 7 runs (144 to 145 atoms): 1,254 to 2,022 s each on 16 vCPUs (AMD EPYC, Intel Xeon).", "PBEsol single points without a core hole and with each, in VASP, from a semilocal warm-up, 4 runs (144 to 145 atoms): 373 to 803 s each on 16 vCPUs (AMD EPYC).", "PBEsol single point without a core hole, in VASP, from a semilocal warm-up (144 atoms): 222 s on 16 vCPUs (AMD EPYC)."]}